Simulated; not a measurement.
{"reaction": "AuMe3(PMe3) + H2O → AuMe2(OH)(PMe3) + CH4", "what": "Exchange of Me in trimethyl(trimethylphosphine)gold with H2O, in the gas", "ligands": {"Me": "methyl", "PMe3": "trimethylphosphine", "OH": "hydroxo"}, "about": "Each species is calculated as one uncharged molecule in vacuum, in its lowest form found, whatever its form in a real solid, liquid or vapour. Molecules are chosen to fill series, and some have never been made.", "series": ["Exchange of Me in AuMe3(PMe3) with a co-reactant, in the gas"], "method": {"program": "The DFT code, in Gaussian basis sets, with all electrons and scalar relativity (X2C).", "structures": "Shapes, conformers and spins were searched with the learned potential OrbMol-v2. The lowest few of each spin were then relaxed in PBE0-D3(BJ), which also gave the harmonic vibrations. That used x2c-TZVPPall on C and H, and the energies' basis on other atoms.", "energies": "Single points on those structures, each with a search for lower electronic states, in x2c-TZVPPall (quadruple zeta from K on) with added diffuse functions, and with no counterpoise correction. Open shells are unrestricted, and so is a singlet where that lowers it. Each species has the spin that is lowest in ωB97M-V, which is the main method. ωB97M(2) is a double hybrid. Its second-order term can fail badly for a partly filled d shell, above all in the first row.", "CCSD(T)": "On restricted Hartree–Fock orbitals, in x2c-TZVPPall, plus MP2's change on going to x2c-QZVPPall with added diffuse functions. Hf to Hg instead have cc-pwCVTZ-PP and cc-pwCVQZ-PP, with core potentials. The valence is correlated, with any shells just under it, and the rest is frozen. It isn't extrapolated to a complete basis.", "thermal_terms": "An ideal gas at 1 bar, of rigid rotors with PBE0-D3(BJ)'s unscaled harmonic vibrations. The entropy of modes under about 100 cm⁻¹ is damped by Grimme's formula. Only one conformer counts, so entropies and free energies of floppy molecules are rough. All the methods share these terms, and the spin–orbit shift.", "charges_and_bond_orders": "Intrinsic charges and spin populations come from the DFT code's own form of intrinsic atomic orbitals, and bond orders are Wiberg–Mayer indices in similar orbitals.", "spin_orbit_coupling": "Its shift is that of self-consistent two-component PBE0, in a triple-zeta basis with spin–orbit core potentials on heavy atoms. A light degenerate radical has its first-order lowering instead, and a free F, Cl or Br atom has its hydride's shift plus that lowering (an atom's from the DFT code's built-in PBE atom)."}, "check_against_measurements": "This reaction counts as unchecked, as the check had too few cases like it. On 30 measured exchange enthalpies (nearly all the mean, per ligand, of replacing all of a centre's halides, methyls or hydrides with HF or water), ωB97M-V is off by a mean of 5 kJ/mol (11%), and passes the marks that were set beforehand.", "check_of_the_search": "Of 139 random reactions that were searched again, with 2.5 times the effort and other random starts, 0 of 263 species and 2 of 32 saddles came out over 4 kJ/mol lower. The largest fall in a barrier was 41 kJ/mol (13%). The reaction enthalpies moved by a mean of 0.1 kJ/mol (0.04%). That leaves out 1 whose repeat hadn't ended.", "products_less_reactants": {"enthalpy_at_298_K_kJ_per_mol": {"ωB97M-V": -29.9, "PBE0-D3(BJ)": -27.2, "r²SCAN-D4": -41.4, "ωB97M(2)": -32.3, "CCSD(T)": -28.0}, "agreement": "The 5 values agree on its sign. They span 14 kJ/mol, or 47% of ωB97M-V's.", "its_parts_kJ_per_mol": {"ωB97M-V electronic energy": -31.7, "spin–orbit shift": 0.8, "PBE0-D3(BJ) zero-point energy": 1.8, "heating to 298 K": -0.8}, "PBE0-D3(BJ)_entropy_at_298_K_J_per_mol_K": -9, "ωB97M-V_Gibbs_energy_at_1_bar_kJ_per_mol": {"298 K": -27, "500 K": -25, "700 K": -23}, "D3(BJ)_dispersion's_part_of_PBE0's_value_kJ_per_mol": 5.5}, "barrier": {"path": "One step, in the reactant's spin, in which one molecule of the co-reactant binds to the centre, and passes a hydrogen to the leaving ligand's donor atom. No other mechanism was searched, and one may be faster. Any complex of the two reactants isn't calculated here. Where a Lewis acid meets a base such as NH3 or H2O, the barrier from their complex can be higher by 100 kJ/mol or more.", "search": "It's the lowest found in 24 tries with the learned potential OrbMol-v2, refined in PBE0-D3(BJ). Only the potential's own saddle, which lies close by, was followed downhill to both sides.", "check_against_measurements": "This kind of step is unchecked, as the check had no such case. A check on 9 measured activation energies (of β-hydride elimination from alkyls of B, Al and Ga, and of the decay of SiH4, Si2H6 and GeH4) missed its marks, as only 5 gave a saddle in PBE0. With ωB97M-V added for such saddles, 9 of the same cases give one, and ωB97M-V is off by a mean of 10 kJ/mol (6.3%), and most on Si2H6, whose saddle lies under its products. Its changes between like molecules are 83% off, and too few are clear for a verdict.", "from_the_separate_reactants_to_the_saddle_without_tunnelling": {"enthalpy_at_298_K_kJ_per_mol": {"ωB97M-V": 132.3, "PBE0-D3(BJ)": 128.8, "r²SCAN-D4": 115.9, "ωB97M(2)": 133.7, "CCSD(T)": 139.5}, "agreement": "The 5 values agree on its sign. They span 24 kJ/mol, or 18% of ωB97M-V's.", "its_parts_kJ_per_mol": {"ωB97M-V electronic energy": 139.0, "spin–orbit shift": 1.7, "PBE0-D3(BJ) zero-point energy": -4.4, "heating to 298 K": -3.9}, "PBE0-D3(BJ)_entropy_at_298_K_J_per_mol_K": -143, "ωB97M-V_Gibbs_energy_at_1_bar_kJ_per_mol": {"298 K": 175, "500 K": 204, "700 K": 233}, "D3(BJ)_dispersion's_part_of_PBE0's_value_kJ_per_mol": -11.4}, "saddle_in_PBE0-D3(BJ)": {"imaginary_wavenumber_cm⁻¹": 672, "breaking": [{"bond": "O–H", "length_Å": 1.485, "order": 0.23}, {"bond": "Au–C", "length_Å": 2.456, "order": 0.12}], "forming": [{"bond": "C–H", "length_Å": 1.24, "order": 0.65}, {"bond": "Au–O", "length_Å": 2.61, "order": 0.1}], "moving_hydrogen's_intrinsic_charge_e": 0.22, "centre's_intrinsic_charge_e": 0.96, "atoms_Å": "Au 0.000 0.000 0.000; C -1.595 0.984 0.814; H -1.618 0.818 1.890; H -2.497 0.578 0.355; H -1.530 2.049 0.612; C 0.232 1.652 -1.217; H -0.727 1.953 -1.636; H 0.915 1.387 -2.023; H 0.647 2.482 -0.642; C 2.243 -0.706 -0.707; H 2.386 0.012 0.108; H 2.812 -1.598 -0.445; H 2.649 -0.252 -1.611; C 0.802 -3.266 1.111; P -0.421 -1.947 1.282; C -1.984 -2.696 0.771; C -0.588 -1.724 3.080; H 1.766 -2.934 1.496; H 0.480 -4.154 1.658; H 0.883 -3.475 0.043; H -1.877 -2.911 -0.293; H -2.801 -1.991 0.925; H -2.182 -3.609 1.335; H -0.830 -2.671 3.567; H -1.379 -1.005 3.296; H 0.347 -1.341 3.490; O 0.070 -2.111 -1.534; H 1.202 -1.252 -1.101; H -0.230 -1.908 -2.421"}}, "rates": {"method": "Transition-state theory for this one path, with no tunnelling or recrossing, for a free precursor molecule in 100 Pa of the co-reactant. It's capped where the step or its reverse would outrun the collisions of hard spheres 5 Å across. Where the two bind by over about 90 kJ/mol, most of the precursor can be held as their complex, and reacts more slowly than this. It's the forward rate alone, in the high-pressure limit, so a small molecule at a reactor's pressure can be far slower, and a surface far faster. The rates aren't checked against measurements, and an error of 10 kJ/mol changes one 8-fold at 300 °C. The methods share their entropies, whose error can be tenfold too, and isn't in the spread.", "200 °C": {"log10_of_the_rate_per_s": {"ωB97M-V": -12.1, "PBE0-D3(BJ)": -11.8, "r²SCAN-D4": -10.3, "ωB97M(2)": -12.3, "CCSD(T)": -12.9}, "spread_across_methods_in_powers_of_ten": 2.6, "in_ωB97M-V": {"set_by": "the saddle", "ΔH_kJ_per_mol": 133, "log10_of_the_prefactor_of_exp(−ΔH/RT)_per_s": 2.5}}, "300 °C": {"log10_of_the_rate_per_s": {"ωB97M-V": -9.5, "PBE0-D3(BJ)": -9.2, "r²SCAN-D4": -8.0, "ωB97M(2)": -9.7, "CCSD(T)": -10.2}, "spread_across_methods_in_powers_of_ten": 2.2, "in_ωB97M-V": {"set_by": "the saddle", "ΔH_kJ_per_mol": 134, "log10_of_the_prefactor_of_exp(−ΔH/RT)_per_s": 2.7}}, "400 °C": {"log10_of_the_rate_per_s": {"ωB97M-V": -7.7, "PBE0-D3(BJ)": -7.4, "r²SCAN-D4": -6.4, "ωB97M(2)": -7.8, "CCSD(T)": -8.2}, "spread_across_methods_in_powers_of_ten": 1.8, "in_ωB97M-V": {"set_by": "the saddle", "ΔH_kJ_per_mol": 135, "log10_of_the_prefactor_of_exp(−ΔH/RT)_per_s": 2.8}}}, "species": [{"species": "AuMe3(PMe3)", "name": "trimethyl(trimethylphosphine)gold", "formula": "C6H18AuP", "spin": "singlet", "spins_tried": ["singlet", "triplet"], "starts_relaxed": {"by the learned potential": 46, "by DFT, until clearly higher": 4}, "in_PBE0-D3(BJ)": {"bonds_to_the_centre": [{"ligand": "Me", "count": 2, "distances_Å": {"Au–C": 2.111}, "bond_order": 0.48, "relaxed_force_constant_N_per_m": 207, "ligand's_intrinsic_charge_e": -0.45}, {"ligand": "Me", "count": 1, "distances_Å": {"Au–C": 2.063}, "bond_order": 0.58, "relaxed_force_constant_N_per_m": 241, "ligand's_intrinsic_charge_e": -0.32}, {"ligand": "PMe3", "count": 1, "distances_Å": {"Au–P": 2.329}, "bond_order": 0.39, "relaxed_force_constant_N_per_m": 162, "ligand's_intrinsic_charge_e": 0.3}], "angles_degrees": {"C–Au–C": [88, 176], "C–Au–P": [90, 93, 179]}, "centre's_charge_e": {"intrinsic": 0.91, "Bader": 0.32}, "dipole_moment_D": 5.49, "highest_filled_level_eV": -6.14, "orbital_gap_eV": 5.65, "zero_point_energy_kJ_per_mol": 587.7, "entropy_at_298_K_J_per_mol_K": 509, "strongest_harmonic_infrared_bands_[cm⁻¹,km/mol]": [[974, 142], [3026, 108], [3046, 54], [3102, 74], [3134, 55]], "atoms_Å": "Au 0.000 0.000 0.000; C -1.394 1.104 1.138; H -1.869 0.567 1.964; H -2.185 1.461 0.473; H -0.894 1.980 1.555; C 0.377 1.717 -1.080; H -0.239 2.550 -0.744; H 0.181 1.518 -2.135; H 1.432 1.975 -0.970; C 1.418 -0.986 -1.205; H 2.241 -1.380 -0.601; H 0.968 -1.827 -1.741; H 1.841 -0.304 -1.944; C 0.388 -3.449 0.809; P -0.462 -1.908 1.252; C -2.216 -2.377 1.227; C -0.081 -1.709 3.015; H 1.466 -3.299 0.870; H 0.095 -4.264 1.473; H 0.145 -3.713 -0.220; H -2.503 -2.630 0.206; H -2.818 -1.529 1.551; H -2.406 -3.232 1.878; H -0.369 -2.594 3.586; H -0.611 -0.837 3.399; H 0.989 -1.537 3.132"}}, {"species": "H2O", "name": "water", "formula": "H2O", "smiles": "O", "spin": "singlet"}, {"species": "AuMe2(OH)(PMe3)", "name": "hydroxodimethyl(trimethylphosphine)gold", "formula": "C5H16AuOP", "spin": "singlet", "spins_tried": ["singlet", "triplet"], "starts_relaxed": {"by the learned potential": 54, "by DFT, until clearly higher": 4}, "in_PBE0-D3(BJ)": {"bonds_to_the_centre": [{"ligand": "Me", "count": 2, "distances_Å": {"Au–C": 2.048}, "bond_order": 0.64, "relaxed_force_constant_N_per_m": 255, "ligand's_intrinsic_charge_e": -0.32}, {"ligand": "OH", "count": 1, "distances_Å": {"Au–O": 2.045}, "bond_order": 0.37, "relaxed_force_constant_N_per_m": 229, "ligand's_intrinsic_charge_e": -0.65}, {"ligand": "PMe3", "count": 1, "distances_Å": {"Au–P": 2.35}, "bond_order": 0.38, "relaxed_force_constant_N_per_m": 155, "ligand's_intrinsic_charge_e": 0.32}], "angles_degrees": {"C–Au–C": [88], "C–Au–O": [95, 177], "C–Au–P": [96, 175], "O–Au–P": [81]}, "centre's_charge_e": {"intrinsic": 0.97, "Bader": 0.49}, "dipole_moment_D": 4.47, "highest_filled_level_eV": -6.61, "orbital_gap_eV": 6.13, "zero_point_energy_kJ_per_mol": 528.7, "entropy_at_298_K_J_per_mol_K": 503, "strongest_harmonic_infrared_bands_[cm⁻¹,km/mol]": [[255, 55], [516, 90], [968, 55], [979, 146], [3040, 88]], "atoms_Å": "Au 0.000 0.000 0.000; C -1.649 -0.277 -1.183; H -2.502 0.259 -0.760; H -1.483 0.080 -2.197; H -1.898 -1.340 -1.225; C 0.952 0.828 -1.623; H 1.006 0.099 -2.432; H 1.962 1.131 -1.342; H 0.399 1.701 -1.973; O 1.595 0.233 1.259; H 2.310 0.639 0.770; C 0.088 -2.293 2.539; P -0.930 -0.917 1.953; C -0.868 0.292 3.297; C -2.632 -1.544 1.943; H 1.117 -1.932 2.561; H 0.023 -3.123 1.835; H -0.222 -2.628 3.530; H -1.133 -0.159 4.255; H 0.152 0.676 3.324; H -1.548 1.116 3.082; H -3.315 -0.739 1.669; H -2.724 -2.335 1.198; H -2.913 -1.937 2.922"}}, {"species": "CH4", "name": "methane", "formula": "CH4", "smiles": "C", "spin": "singlet"}], "run_times": ["search over shapes, conformers and spins, with the learned potential OrbMol-v2, 4 runs (3 to 26 atoms): 13 to 453 s each on 4 vCPUs (AMD EPYC).", "PBE0-D3(BJ) relaxations and vibrations, in the DFT code, 2 runs (24 to 26 atoms): 396 to 419 s each on 16 vCPUs (AMD EPYC, Intel Xeon).", "single points in four functionals, with PBE0's charges and bond orders, in the DFT code, 3 runs (24 to 29 atoms): 144 to 224 s each on 16 vCPUs (AMD EPYC).", "PBE0-D3(BJ) relaxations and vibrations, in the DFT code, 2 runs (3 to 5 atoms): 7 s each on 4 vCPUs (AMD EPYC).", "single points in four functionals, with PBE0's charges and bond orders, in the DFT code, 2 runs (3 to 5 atoms): 13 to 14 s each on 4 vCPUs (AMD EPYC).", "PBE0 single points without and with spin–orbit coupling, in the DFT code, 3 runs (24 to 29 atoms): 16 to 31 s each on 8 vCPUs (AMD EPYC).", "CCSD(T) in a triple-zeta basis, and MP2 in a quadruple-zeta one, in the DFT code, 3 runs (24 to 29 atoms): 29 to 58 s each on one H200.", "PBE0 single points without and with spin–orbit coupling, in the DFT code, 2 runs (3 to 5 atoms): 3 s each on 4 vCPUs (AMD EPYC).", "CCSD(T) in a triple-zeta basis, and MP2 in a quadruple-zeta one, in the DFT code, 2 runs (3 to 5 atoms): 3 to 5 s each on 4 vCPUs (AMD EPYC).", "search for the saddle point, with the learned potential OrbMol-v2 (29 atoms): 1,004 s on 4 vCPUs (AMD EPYC).", "PBE0-D3(BJ) saddle search and vibrations, in the DFT code (29 atoms): 270 s on 16 vCPUs (AMD EPYC)."]}